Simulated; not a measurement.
{"fragment": "HCHO", "formula": "CH2O", "covered_by": "F*, 14 in the cell, or 13.6 a nm²", "face": "Ir(111)", "about": "Part of a network of reactions for the thermal atomic layer deposition of Ir on itself. The slab was cut from the crystal at rev-vdW-DF2's lattice (a = 3.859 Å), and is 11.1 Å thick, with its lowest 67% of atoms held. In rev-vdW-DF2's tests of this slab with Cl, CO and an adatom, a finer k-mesh than the energies' moved an energy of adsorption by up to 0.02 eV (1.0%), a wider cell (where the site was the same) by 0.05 eV (2.3%), and more held layers by 0.06 eV (2.9%), where the percentages are of those energies' mean size.", "method": "Plane-wave PAW DFT in our DFT code. rev-vdW-DF2 made the structures and vibrations, from starts that learned potentials proposed, and r²SCAN+rVV10, optB88-vdW and RPBE are single points on those structures. optB88-vdW is close kin to rev-vdW-DF2, so their agreement shows little. RPBE has no dispersion, so it binds large fragments too weakly, to the slab and to each other. A star marks what is adsorbed. Energies are electronic, with no zero-point energy unless they say so. PET-MAD ran with D3 dispersion. The slab is Ir96, with its lowest 64 atoms held, in a cell of 1.03 nm² by 27.5 Å, with a dipole correction. Its k-mesh is 2×2 shifted for structures and 3×3 shifted for energies, which are extrapolated from a Gaussian smearing of 0.2 eV. Each energy had a search for lower electronic states. rev-vdW-DF2's also tested for a magnet, and the other methods have spin only where it found one. In a bond or a structure the slab's atoms are marked (s) and the layer's (l), and z is from the slab's highest atom under the layer alone. Atoms count as bonded within 1.22 times the sum of their covalent radii plus 0.1 Å, and hollows of different stacking aren't told apart. Wavenumbers are with the slab held still, so by the reduced mass the stretch of a bond to one of its atoms is too low, by up to about half where that atom is much the lighter. The layer is held still too, so the stretch of a heavy atom's bond to one of its light atoms can be several times too low. The layer's copies are spectators, and whatever the equation names is added to them. Every structure has that same count, which stay whole on the slab but are arranged anew, and its energy is taken against the layer alone, as its own search arranged it, which needn't be the lowest way. What is added can squeeze the spectators into the rest of a small cell, which can cost more than on a wide face at this coverage. Only a metal atom that is added, bare or in a complex, may bond to spectators, and not if one of its ligands is their like. Any other bond to one counts as another species, and so as another step. Whether such a layer would form, or last at a process's temperature, isn't tested here.", "the_layer_alone_in_rev-vdW-DF2": {"copies_by_their_bonds": {"F to 1 Ir": 14}}, "known_errors": ["Against 9 binding energies of H, O and small molecules on Ru, Rh and Ir, derived from measurements, the mean absolute error was 0.33 eV (29% of the mean size) in rev-vdW-DF2, 0.49 (43%) in r²SCAN+rVV10, 0.33 (29%) in optB88-vdW and 0.29 (25%) in RPBE. In rev-vdW-DF2, all of them were too strong. RPBE's error is mostly that of NH₃ and two alkanes, which it binds too weakly or not at all. In rev-vdW-DF2, 7 differences between them of over 0.2 eV (0.61 on average) were 25% off, and 100% had the right sign. So rev-vdW-DF2 missed our pass mark (0.2 eV and 25%, with differences under 50% off and 85% right in sign). Trends between faces are barely tested. No measured case had a halogen, a precursor or a large ligand, or was on Mo or a compound.", "That check is of clean faces. Among spectators only two values were checked, water's binding among O on Ru and CO's barrier to burning among O on Rh (with 0.44 of a layer, against the measured 0.5), and the mean absolute error was 0.18 eV (20% of the mean size) in rev-vdW-DF2, 0.33 (37%) in r²SCAN+rVV10, 0.18 (21%) in optB88-vdW and 0.27 (30%) in RPBE. These are too few for a pass.", "A lower arrangement may exist. A fragment that is no step's reactant has seldom had such a start.", "Of 161 random states and tops on covered faces, a search twice as long from another seed found one lower by over 0.1 eV for 29 (18%), by 1.12 eV at most, and only a higher one for 25. It found one for 1 of the 2 that had none.", "In 14 random cases with no spin in the narrower cells, VASP's r²SCAN+rVV10 gave the saddles' heights over their two ends within 0.008 eV of this program's on average (1.0% of their mean size), and 0.04 eV at worst."], "search": "The learned potential PET-MAD relaxed 72 starts, and then 32 changes to the lowest. Some were set aside, as it bonded to a spectator (7 starts). Another learned potential relaxed the lowest again. DFT relaxed 4 of the proposed structures.", "reaction": "HCHO(g) → HCHO*", "its_energy_eV": {"covered": {"rev-vdW-DF2": -1.73, "r²SCAN+rVV10": -2.06, "optB88-vdW": -1.79, "RPBE": -0.78, "range": "1.28 eV, 81% of their mean size (0.33 eV without RPBE)", "signs": "agree"}}, "in_rev-vdW-DF2": {"bonded": "O to 1 Ir", "bonds_to_the_slab_Å": {"O4–Ir(s)": [2.06]}, "own_bonds_Å": {"C1–H2": 1.1, "C1–H3": 1.11, "C1–O4": 1.23}, "bader_charge_e": 0.25, "bader_charges_e": {"C1": 0.96, "H2": 0.15, "H3": 0.12, "O4": -0.98}, "work_function_eV": {"the_layer_alone": 8.56, "with_it": 7.51}, "wavenumbers_cm-1": "101 110 276 277 374 470 1090 1162 1425 1616 2881 3032", "to_the_nearest_spectators_Å": ["C1–F(l) 2.55", "C1–F(l) 2.55", "O4–F(l) 2.70"], "structure_Å": "C1 0.00 0.00 2.84; H2 0.22 -0.01 3.92; H3 -1.05 0.01 2.50; O4 0.96 0.00 2.07; Ir(s) 0.89 0.01 0.01; F(l) -0.46 2.33 1.92; F(l) -0.46 -2.33 1.92; F(l) 2.28 -2.35 1.89"}, "notes": ["So that value says nothing of the layer's effect, and isn't given."], "run_times": ["a search for a fragment's layers with the learned potential PET-MAD (118 atoms): 2,085 s on 16 vCPUs (AMD EPYC).", "anneals by molecular dynamics, and relaxations with a learned potential, and not DFT (110 atoms): 94 s on one shared H100.", "relaxations with a learned potential, and not DFT, 2 runs (110 to 114 atoms): 1 s each on one shared H100.", "rev-vdW-DF2 relaxation of a slab in our DFT code, 8 runs (110 to 114 atoms): 66 to 223 s each on 16 vCPUs (AMD EPYC, Intel Xeon).", "rev-vdW-DF2 single point on a slab in our DFT code, with a search for lower electronic states, 3 runs (110 to 114 atoms): 64 to 827 s each on 16 vCPUs (AMD EPYC).", "a search for a fragment's poses with the learned potential PET-MAD (100 atoms): 155 s on 16 vCPUs (AMD EPYC).", "a search for a fragment's poses among spectators with the learned potential PET-MAD (114 atoms): 435 s on 16 vCPUs (Intel Xeon).", "r²SCAN+rVV10 single point on a slab in our DFT code, with a search for lower electronic states, 2 runs (110 to 114 atoms): 272 to 309 s each on 16 vCPUs (AMD EPYC).", "optB88-vdW single point on a slab in our DFT code, with a search for lower electronic states, 2 runs (110 to 114 atoms): 61 to 187 s each on 16 vCPUs (AMD EPYC).", "RPBE single point on a slab in our DFT code, with a search for lower electronic states, 2 runs (110 to 114 atoms): 54 to 66 s each on 16 vCPUs (AMD EPYC).", "rev-vdW-DF2 force constants of an adsorbate by finite differences in our DFT code (114 atoms): 622 s on 16 vCPUs (AMD EPYC)."]}